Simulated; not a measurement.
{"step": "C2H4* → 2 CH2*", "face": "η₂-CuAl(001)", "about": "Part of a network of reactions for the thermal atomic layer deposition of CuAl on itself. The slab was cut from the crystal at rev-vdW-DF2's lattice (a = 12.064, b = 4.085, c = 6.914 Å), and is 11.3 Å thick, with its lowest 70% of atoms held and Al and Cu outermost. That cell is monoclinic, with β = 124.9°. In rev-vdW-DF2 it had the lowest surface energy of 43 endings of 6 low-index faces that aren't polar, each in its smallest cell, at chemical potentials midway between those of the film's equilibria with its two neighbouring solids. In rev-vdW-DF2's tests of this slab with Cl, CO and an adatom, a finer k-mesh than the energies' moved an energy of adsorption by up to 0.02 eV (1.6%), a wider cell (where the site was the same) by 0.01 eV (1.1%), and more held layers by 0.05 eV (3.6%), where the percentages are of those energies' mean size. The film is taken to be this form of the crystal, though it may grow in another, or be amorphous.", "method": "Plane-wave PAW DFT in our DFT code. rev-vdW-DF2 made the structures and vibrations, from starts that learned potentials proposed, and r²SCAN+rVV10, optB88-vdW and RPBE are single points on those structures. optB88-vdW is close kin to rev-vdW-DF2, so their agreement shows little, and RPBE has no dispersion, so it binds large fragments too weakly. A star marks what is adsorbed. Each fragment is alone in its cell on a clean face, where a film that grows is crowded and rough. Energies are electronic, with no zero-point energy unless they say so. The slab is Al60Cu55, with its lowest 80 atoms held, in a cell of 1.23 nm² by 27.5 Å, with a dipole correction. Its k-mesh is 2×2 shifted for structures and 3×3 shifted for energies, which are extrapolated from a Gaussian smearing of 0.2 eV. Each energy had a search for lower electronic states. rev-vdW-DF2's also tested for a magnet, and the other methods have spin only where it found one. Wavenumbers are with the slab held still, so by the reduced mass the stretch of a bond to one of its atoms is too low, by up to about half where that atom is much the lighter. Reactants and products are each at their lowest found, and apart, from runs that aren't among those timed here. Free molecules and solids were relaxed in rev-vdW-DF2 too, in cells and meshes of their own, and each method has one cutoff for them and the slab. Atoms count as bonded within 1.22 times the sum of their covalent radii plus 0.1 Å, and hollows of different stacking aren't told apart.", "search": "The learned potential PET-MAD began 18 scans and 40 guesses with the bonds half made, and refined the lowest, which it also tried at 24 other places. Another learned potential climbed from 32 copies of the lowest tops. DFT tried 2 of the lowest paths, and a lower one may exist. Moves between sites and conformers are taken to be faster than the step. One calculator jumped between all these structures, which is the likely cause of any warning on its trajectory's energy.", "known_errors": ["Against 15 barriers of small molecules on Ru, Rh, Ir and NiAl, derived from measurements (three are those of functionals that match molecular beams, one of them RPBE), the mean absolute error was 0.41 eV (46% of the mean size) in rev-vdW-DF2, 0.50 (55%) in r²SCAN+rVV10, 0.35 (39%) in optB88-vdW and 0.16 (18%) in RPBE. On average rev-vdW-DF2 put the 7 from the gas 0.56 eV (77%) too low, the 5 splittings on the surface 0.29 eV (31%) too low and the 3 recombinations 0.28 eV (22%) too high. In rev-vdW-DF2, 29 differences between them of over 0.2 eV (0.87 on average) were 58% off, and 86% had the right sign. So rev-vdW-DF2 missed our pass mark (0.2 eV and 25%, with differences under 50% off and 85% right in sign). RPBE met it. Trends between faces are barely tested. No measured case had a halogen, a precursor or a large ligand, or was on Mo or a silicide.", "A random 162 steps were searched again on PET-MAD alone, about three times as hard and from another seed. In rev-vdW-DF2 its top was over 0.1 eV lower (about 14% of a typical barrier) in 24, and that much higher in 11. Only 10 of the lower ones were converged saddles that lead to the products, and those were at most 0.5 eV lower.", "As a test of the program alone, VASP made r²SCAN+rVV10 single points on the same structures for 1099 steps of smaller fragments without spin. Its barriers differed from our DFT code's by a mean 0.004 eV (0.6% of their mean size), and by at most 0.03."], "outcome": "The top is a saddle that was converged on DFT's forces, with a negative curvature along its mode. DFT relaxations from its two sides gave the structures before and after it. Those could stop at 0.05 eV/Å, so either may be a shelf and no true minimum.", "top_above_the_reactants_eV": {"rev-vdW-DF2": 2.3, "r²SCAN+rVV10": 2.27, "optB88-vdW": 2.38, "RPBE": 2.37, "range": "0.11 eV, 5% of their mean size (0.11 eV without RPBE)"}, "top_above_the_free_molecule_eV": {"rev-vdW-DF2": 0.92, "r²SCAN+rVV10": 0.89, "optB88-vdW": 0.9, "RPBE": 1.56, "range": "0.67 eV, 63% of their mean size (0.03 eV without RPBE)", "signs": "agree"}, "reaction_energy_eV": {"rev-vdW-DF2": 0.38, "r²SCAN+rVV10": 0.51, "optB88-vdW": 0.26, "RPBE": 0.4, "range": "0.25 eV, 65% of their mean size (0.25 eV without RPBE)", "signs": "agree"}, "rates": {"about": "By transition-state theory, at kT/h over the highest in free energy of the top and the two sides, with no tunnelling, diffusion or count of equivalent paths. Where two fragments meet, a constant is per site, and is to be multiplied by both coverages. The adsorbate's atoms vibrate harmonically on a rigid slab, with imaginary modes and those under 50 cm⁻¹ raised to that, which understates the entropy of what is loosely bound.", "°C": [200, 300, 400], "forward": {"rev-vdW-DF2_zero_point_change_to_the_top_eV": -0.07, "rev-vdW-DF2_prefactor_over_the_top_at_300_°C_per_s": "8.0e+12", "log10_rate_constant_per_s": {"rev-vdW-DF2": [-10.9, -6.7, -3.7], "r²SCAN+rVV10": [-10.6, -6.5, -3.5], "optB88-vdW": [-11.8, -7.4, -4.3], "RPBE": [-11.7, -7.3, -4.3], "range": [1.2, 0.9, 0.8], "range_without_RPBE": [1.2, 0.9, 0.8]}}, "backward": {"rev-vdW-DF2_zero_point_change_to_the_top_eV": 0.03, "rev-vdW-DF2_prefactor_over_the_top_at_300_°C_per_s": "7.3e+12", "log10_rate_constant_per_s": {"rev-vdW-DF2": [-7.9, -4.2, -1.7], "r²SCAN+rVV10": [-6.2, -2.8, -0.5], "optB88-vdW": [-10.0, -6.0, -3.2], "RPBE": [-8.4, -4.7, -2.1], "range": [3.8, 3.2, 2.7], "range_without_RPBE": [3.8, 3.2, 2.7]}}, "from_the_gas": {"about": "Of an ideal gas that is trapped at every collision, and then either leaves or takes this step, on 15 sites a nm².", "collisions_per_site_and_s_at_10_Pa": [15000.0, 14000.0, 13000.0], "log10_chance_per_collision": {"rev-vdW-DF2": [-13.5, -11.7, -10.5], "r²SCAN+rVV10": [-13.2, -11.5, -10.3], "optB88-vdW": [-13.3, -11.6, -10.4], "RPBE": [-20.3, -17.3, -15.2], "range": [7.1, 5.8, 4.9], "range_without_RPBE": [0.3, 0.2, 0.2]}}}, "in_rev-vdW-DF2": {"apart": {"C2H4*": "C to 1 Al (×2)", "CH2*": "C to 2 Al"}, "along_the_path": {"before": {"eV_against_the_top_on_the_structures_mesh": -1.11, "parting_C1–C4_Å": 1.38, "bonded": "C to 1 Cu (×2)"}, "top": {"eV_against_the_top_on_the_structures_mesh": 0.0, "parting_C1–C4_Å": 2.14, "bonded": "C to 1 Al and 1 Cu (×2)"}, "after": {"eV_against_the_top_on_the_structures_mesh": -0.44, "parting_C1–C4_Å": 3.11, "bonded": "C to 1 Al and 1 Cu (×2)"}}, "at_the_top": {"bonds_to_the_slab_Å": {"C1–Cu(s)": [2.02], "C1–Al(s)": [2.09], "C4–Cu(s)": [2.04], "C4–Al(s)": [2.09]}, "own_bonds_Å": {"C1–H2": 1.1, "C1–H3": 1.1, "C4–H5": 1.1, "C4–H6": 1.1}, "bader_charge_e": -1.34, "bader_charges_e": {"C1": -0.71, "H2": 0.03, "H3": 0.02, "C4": -0.71, "H5": 0.01, "H6": 0.02}, "work_function_eV": {"clean": 4.09, "with_it": 3.99}, "d_band_centre_of_the_bonded_atoms_when_clean_eV": -3.45, "largest_move_of_a_slab_atom_Å": 0.41, "wavenumbers_cm-1": "367i 140 200 270 436 481 631 636 847 850 900 928 1326 1338 2959 2968 3045 3054", "structure_Å": "C1 0.00 0.00 1.75; H2 -0.82 -0.18 2.46; H3 0.91 0.35 2.26; C4 0.51 -2.08 1.76; H5 -0.42 -2.42 2.23; H6 1.29 -1.89 2.50; Cu(s) 0.28 -1.02 0.03; Al(s) -0.73 1.24 0.23; Al(s) 1.25 -3.27 0.21"}}, "notes": ["No barrier was sought between the gas and its adsorbed state."], "run_times": ["a search for a fragment's poses with the learned potential PET-MAD (121 atoms): 225 s on 16 vCPUs (AMD EPYC).", "a search for a step's saddles with the learned potential PET-MAD (121 atoms): 1,864 s on 16 vCPUs (AMD EPYC).", "rev-vdW-DF2 search for a saddle and its ends in our DFT code, with the learned potential PET-MAD choosing the steps (121 atoms): 1,016 s on 16 vCPUs (AMD EPYC).", "rev-vdW-DF2 relaxation of a slab in our DFT code (115 atoms): 109 s on 16 vCPUs (Intel Xeon).", "rev-vdW-DF2 single point on a slab in our DFT code, with a search for lower electronic states, 3 runs (115 to 121 atoms): 61 to 696 s each on 16 vCPUs (AMD EPYC, Intel Xeon).", "r²SCAN+rVV10 single point on a slab in our DFT code, with a search for lower electronic states, 2 runs (115 to 121 atoms): 171 to 238 s each on 16 vCPUs (AMD EPYC, Intel Xeon).", "optB88-vdW single point on a slab in our DFT code, with a search for lower electronic states, 2 runs (115 to 121 atoms): 155 to 266 s each on 16 vCPUs (Intel Xeon).", "RPBE single point on a slab in our DFT code, with a search for lower electronic states, 2 runs (115 to 121 atoms): 43 to 70 s each on 16 vCPUs (AMD EPYC, Intel Xeon).", "searches for saddles and their ends with a learned potential, and not DFT (121 atoms): 25 s on one shared H100.", "rev-vdW-DF2 force constants of an adsorbate by finite differences in our DFT code (121 atoms): 710 s on 16 vCPUs (AMD EPYC)."]}